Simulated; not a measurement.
{"material": "amorphous La₀.₉Hf₀.₁O₁.₅₅ on Si", "family": "amorphous insulators on silicon, germanium and other cubic channels", "design": {"channel": "Si", "host": "La", "guest": "Hf", "share": 0.1, "nitrogen": 0}, "what": "one periodic stack of amorphous La₀.₉Hf₀.₁O₁.₅₅ and Si(001), with two interfaces", "formula": "Hf4La36O78Si88", "method": "A stack is periodic, with two abrupt interfaces on Si(001), and has no native oxide, interlayer, hydrogen or fixed charge. The insulator has just enough extra anions to take the electrons of the faces' cut bonds. The insulator was melted and quenched between the faces by the learned potential PET-MAD, with every mass set to 25 u, under restraints that keep the channel whole, its back bonds free of anions, the anions apart and the film unpolarised. Then r²SCAN relaxed it for up to about eight steps at one k-point, with the channel's inner planes held, and lined up the two sides by the potentials at their atoms. The insulator's edges are medians over 6 cells of the glass alone, which PET-MAD quenched and r²SCAN relaxed. They are from PBE0 with 1/ε∞ of exact exchange, in one snapshot of PET-MAD's zero-point and 300 K vibrations. The channel's edges are HSE06's at r²SCAN's lattice, with the valence edge raised as spin–orbit coupling raises r²SCAN's. The code is our DFT code, but for the channel's lattice and spin–orbit shift and the glass's ε∞, which are VASP's.", "check_against_measurements": {"summary": "This method failed its check, against internal photoemission from one group on 12 channels and photoemission from seven groups on silicon. Between channels, a change in the insulator's conduction edge over the channel's valence edge was 0.68 eV off (root mean square), where 0.5 was allowed and predicting no change gives 0.70. A change of insulator was 0.69 eV off for electrons, against 0.64, and 0.87 for holes, against 0.92. Without silica, both were about twice as far off as predicting no change. Against internal photoemission, the conduction edges of insulators other than silica lay 0.5 eV too low on silicon, on average, and 0.5 eV too high on germanium. Barriers for holes were 0.7 eV too high on average, and Al₂O₃'s and HfO₂'s on silicon 0.9 to 2.3 eV too high. Nine of the alloy channels weren't compared, SiGe among them. The channel's gap, which the barrier for electrons subtracts, is unchecked, as are the density, the permittivity and the bonds.", "properties": {}}, "caveats": ["The potential feels no long-range field, and it sets where the ions near the interface end up, and so the interface's dipole. Melting eight pairs again in r²SCAN moved their mean barriers by up to 0.7 eV, and the standard errors leave that out.", "A stack has a gap if r²SCAN gives it over 0.3 eV at its one k-point. The others are averaged in, and the mean is unsound if they are the majority.", "By our own rule, a cell is partly crystallised if its cations' strongest Bragg peak is over half a perfect crystal's. Glassy ones have 0.15 to 0.4 of it, and some lie between.", "The hybrid's gaps of these glasses can miss those of real films by about 2 eV either way. Silica's is 9.9 eV against a measured 8.9 (Afanas'ev and Stesmans, 2000)."], "against_photoemission": "This very pair wasn't compared. In the check's AlLaO₃ on Si, the insulator's conduction edge over the channel's valence edge is within 0.1 eV of one group's measured value, and the barrier for holes is 0.36 eV above what follows from that group's gap of the insulator. In the check's LaLuO₃ on Si, the insulator's conduction edge over the channel's valence edge is 0.12 eV below one group's measured value, and the barrier for holes is 0.21 eV above what follows from that group's gap of the insulator. In the check's LaScO₃ on Si, the insulator's conduction edge over the channel's valence edge is 0.18 eV below one group's measured value, and the barrier for holes is within 0.1 eV of what follows from that group's gap of the insulator. This design may miss by another amount.", "this_stack": {"electron_barrier_ev": 1.688, "hole_barrier_ev": 2.352, "r2scan_gap_at_one_k_point_ev": 1.246}, "mean_of_all_stacks": {"electron_barrier_ev": 1.825, "hole_barrier_ev": 2.216, "percent_with_a_gap": 100.0}, "partly_crystallised": false, "strongest_bragg_peak_of_the_cations": 0.287, "mean_atom_of_the_channel_faces": {"bonds_to_insulator_anions": 2.0, "bonds_to_insulator_cations": 0.0, "bonds_along_the_face": 0.0, "share_with_under_four_bonds": 0.0}, "largest_force_left_ev_angstrom": 0.205, "quench_ps": 13.8, "structure_from_learned_potential": {"lattice_angstrom": [[10.88, 0.0, 0.0], [0.0, 10.88, 0.0], [0.0, 0.0, 31.856]], "sites_fractional": [["Si", 0.9864, 0.9655, 0.4357], ["Si", 0.2679, 0.263, 0.4277], ["Si", 0.9813, 0.4838, 0.4272], ["Si", 0.273, 0.7678, 0.4214], ["Si", 0.4762, 0.9923, 0.4248], ["Si", 0.7708, 0.2679, 0.4286], ["Si", 0.4881, 0.4662, 0.4237], ["Si", 0.7644, 0.7725, 0.4301], ["Si", 0.1261, 0.3754, 0.3867], ["Si", 0.3659, 0.1238, 0.3814], ["Si", 0.1211, 0.8738, 0.3849], ["Si", 0.385, 0.6219, 0.3836], ["Si", 0.6317, 0.3666, 0.382], ["Si", 0.8829, 0.1178, 0.3909], ["Si", 0.6296, 0.8835, 0.3862], ["Si", 0.8711, 0.628, 0.3865], ["Si", 0.0011, 0.2466, 0.3442], ["Si", 0.2435, 0.9971, 0.3406], ["Si", 0.9982, 0.7471, 0.3422], ["Si", 0.25, 0.5002, 0.3424], ["Si", 0.499, 0.2466, 0.3407], ["Si", 0.7541, 0.0058, 0.3432], ["Si", 0.507, 0.7535, 0.3422], ["Si", 0.7509, 0.5024, 0.3417], ["Si", 0.125, 0.125, 0.2988], ["Si", 0.375, 0.375, 0.2988], ["Si", 0.125, 0.625, 0.2988], ["Si", 0.375, 0.875, 0.2988], ["Si", 0.625, 0.125, 0.2988], ["Si", 0.875, 0.375, 0.2988], ["Si", 0.625, 0.625, 0.2988], ["Si", 0.875, 0.875, 0.2988], ["Si", 0.0, 0.0, 0.2561], ["Si", 0.25, 0.25, 0.2561], ["Si", 0.0, 0.5, 0.2561], ["Si", 0.25, 0.75, 0.2561], ["Si", 0.5, 0.0, 0.2561], ["Si", 0.75, 0.25, 0.2561], ["Si", 0.5, 0.5, 0.2561], ["Si", 0.75, 0.75, 0.2561], ["Si", 0.125, 0.375, 0.2135], ["Si", 0.375, 0.125, 0.2135], ["Si", 0.125, 0.875, 0.2135], ["Si", 0.375, 0.625, 0.2135], ["Si", 0.625, 0.375, 0.2135], ["Si", 0.875, 0.125, 0.2135], ["Si", 0.625, 0.875, 0.2135], ["Si", 0.875, 0.625, 0.2135], ["Si", 0.0, 0.25, 0.1708], ["Si", 0.25, 0.0, 0.1708], ["Si", 0.0, 0.75, 0.1708], ["Si", 0.25, 0.5, 0.1708], ["Si", 0.5, 0.25, 0.1708], ["Si", 0.75, 0.0, 0.1708], ["Si", 0.5, 0.75, 0.1708], ["Si", 0.75, 0.5, 0.1708], ["Si", 0.125, 0.125, 0.1281], ["Si", 0.375, 0.375, 0.1281], ["Si", 0.125, 0.625, 0.1281], ["Si", 0.375, 0.875, 0.1281], ["Si", 0.625, 0.125, 0.1281], ["Si", 0.875, 0.375, 0.1281], ["Si", 0.625, 0.625, 0.1281], ["Si", 0.875, 0.875, 0.1281], ["Si", 0.0066, 0.9939, 0.0867], ["Si", 0.2468, 0.2559, 0.0851], ["Si", 0.9993, 0.4993, 0.0838], ["Si", 0.2514, 0.7482, 0.0839], ["Si", 0.5005, 0.0013, 0.0844], ["Si", 0.7486, 0.2517, 0.0834], ["Si", 0.5029, 0.4961, 0.0845], ["Si", 0.747, 0.7533, 0.0859], ["Si", 0.1256, 0.3791, 0.0385], ["Si", 0.3786, 0.1359, 0.0437], ["Si", 0.1298, 0.8748, 0.0401], ["Si", 0.3759, 0.6191, 0.042], ["Si", 0.6267, 0.3774, 0.0373], ["Si", 0.8822, 0.1194, 0.0466], ["Si", 0.6294, 0.8807, 0.0408], ["Si", 0.8667, 0.6249, 0.0435], ["Si", 0.0166, 0.2205, 0.0023], ["Si", 0.2382, 0.0324, 0.0018], ["Si", 0.9757, 0.7639, 0.0024], ["Si", 0.2734, 0.485, 0.9939], ["Si", 0.4784, 0.273, 0.9957], ["Si", 0.7861, 0.986, 0.0002], ["Si", 0.516, 0.7328, 0.0025], ["Si", 0.7267, 0.53, 0.9952], ["O", 0.9983, 0.1179, 0.8211], ["La", 0.046, 0.3323, 0.6755], ["O", 0.4215, 0.5655, 0.6305], ["O", 0.2349, 0.7121, 0.4663], ["O", 0.0182, 0.5253, 0.4745], ["O", 0.3981, 0.1949, 0.5534], ["O", 0.9824, 0.2669, 0.5429], ["O", 0.7462, 0.0522, 0.9573], ["O", 0.5287, 0.771, 0.8281], ["O", 0.657, 0.8362, 0.9035], ["O", 0.5959, 0.0474, 0.6213], ["O", 0.3055, 0.0001, 0.9574], ["La", 0.8198, 0.1696, 0.7841], ["La", 0.1788, 0.838, 0.9227], ["La", 0.5073, 0.6835, 0.898], ["O", 0.4235, 0.5425, 0.7276], ["O", 0.944, 0.2599, 0.9604], ["O", 0.6167, 0.6317, 0.9819], ["Hf", 0.1304, 0.7499, 0.6585], ["La", 0.8354, 0.7537, 0.7385], ["O", 0.3034, 0.7412, 0.8797], ["La", 0.2019, 0.3154, 0.56], ["O", 0.2031, 0.3806, 0.7243], ["La", 0.2098, 0.5882, 0.7545], ["O", 0.7584, 0.131, 0.8589], ["O", 0.2687, 0.5467, 0.5488], ["La", 0.5731, 0.0597, 0.7081], ["La", 0.9218, 0.5071, 0.8162], ["Hf", 0.5868, 0.5194, 0.6039], ["O", 0.8772, 0.864, 0.4462], ["La", 0.4843, 0.6975, 0.4901], ["O", 0.3868, 0.3568, 0.4353], ["La", 0.5492, 0.5685, 0.7965], ["O", 0.6797, 0.6078, 0.7361], ["O", 0.979, 0.9004, 0.8915], ["O", 0.8447, 0.4129, 0.6544], ["O", 0.0159, 0.7001, 0.9585], ["O", 0.8305, 0.7717, 0.8287], ["O", 0.1223, 0.4446, 0.8091], ["La", 0.4894, 0.7129, 0.6933], ["O", 0.8763, 0.9578, 0.759], ["O", 0.9353, 0.155, 0.6258], ["O", 0.348, 0.5715, 0.8118], ["O", 0.4549, 0.8901, 0.7314], ["Hf", 0.6639, 0.8736, 0.6212], ["O", 0.8226, 0.913, 0.5944], ["O", 0.0772, 0.5658, 0.6631], ["O", 0.2448, 0.2164, 0.4755], ["O", 0.3716, 0.3738, 0.9821], ["O", 0.0527, 0.9945, 0.4805], ["La", 0.3037, 0.176, 0.9023], ["La", 0.7336, 0.2355, 0.6232], ["O", 0.5348, 0.4909, 0.4716], ["La", 0.382, 0.3648, 0.6822], ["O", 0.6392, 0.5462, 0.8683], ["O", 0.3566, 0.8217, 0.5371], ["La", 0.2416, 0.4947, 0.8667], ["La", 0.0165, 0.8951, 0.8158], ["O", 0.7873, 0.4949, 0.9505], ["O", 0.9535, 0.5551, 0.5604], ["O", 0.881, 0.3586, 0.8763], ["La", 0.0046, 0.4551, 0.9339], ["La", 0.9468, 0.1413, 0.8933], ["O", 0.8749, 0.3769, 0.4389], ["La", 0.9701, 0.06, 0.5613], ["La", 0.3641, 0.039, 0.6106], ["O", 0.126, 0.1246, 0.9851], ["La", 0.6732, 0.9291, 0.8348], ["La", 0.3508, 0.9026, 0.8249], ["O", 0.487, 0.0614, 0.4703], ["La", 0.8952, 0.6019, 0.6274], ["La", 0.513, 0.2687, 0.5009], ["O", 0.2143, 0.3091, 0.628], ["O", 0.1392, 0.3037, 0.8968], ["La", 0.8531, 0.7368, 0.9027], ["O", 0.2261, 0.5369, 0.9493], ["O", 0.4011, 0.3288, 0.8621], ["O", 0.9504, 0.7813, 0.6747], ["O", 0.464, 0.825, 0.6201], ["O", 0.6724, 0.391, 0.5654], ["O", 0.694, 0.8759, 0.6809], ["La", 0.8554, 0.413, 0.519], ["O", 0.5162, 0.622, 0.5556], ["O", 0.3786, 0.8751, 0.4378], ["La", 0.4845, 0.2253, 0.8013], ["O", 0.5897, 0.3856, 0.6495], ["O", 0.3091, 0.1115, 0.7821], ["O", 0.5149, 0.2126, 0.9508], ["O", 0.9072, 0.3516, 0.7565], ["O", 0.996, 0.6535, 0.7676], ["O", 0.7164, 0.244, 0.4756], ["La", 0.2562, 0.9761, 0.7214], ["La", 0.7109, 0.3923, 0.7187], ["O", 0.3806, 0.1129, 0.6746], ["O", 0.1417, 0.9401, 0.6588], ["O", 0.4821, 0.0362, 0.8703], ["O", 0.4516, 0.7929, 0.9614], ["O", 0.6801, 0.6638, 0.6249], ["O", 0.0704, 0.14, 0.7183], ["O", 0.2659, 0.7425, 0.6982], ["O", 0.525, 0.277, 0.7302], ["O", 0.1809, 0.7389, 0.5983], ["O", 0.1928, 0.8491, 0.7803], ["Hf", 0.3609, 0.6929, 0.5858], ["O", 0.1777, 0.071, 0.562], ["La", 0.6786, 0.3459, 0.8844], ["La", 0.9356, 0.012, 0.6812], ["La", 0.5466, 0.9937, 0.9395], ["O", 0.6203, 0.0709, 0.7814], ["O", 0.8756, 0.8694, 0.9861], ["O", 0.6641, 0.3613, 0.8043], ["La", 0.1352, 0.2448, 0.7795], ["La", 0.271, 0.0089, 0.5012], ["O", 0.6864, 0.7222, 0.4692], ["La", 0.1135, 0.6572, 0.525], ["O", 0.2094, 0.9947, 0.8725], ["O", 0.0157, 0.5925, 0.8772], ["O", 0.7602, 0.1747, 0.6953]]}, "structure_after_r2scan": {"lattice_angstrom": [[10.88, 0.0, 0.0], [0.0, 10.88, 0.0], [0.0, 0.0, 31.856]], "sites_fractional": [["Si", 0.99, 0.9632, 0.4353], ["Si", 0.2666, 0.2629, 0.4281], ["Si", 0.9793, 0.4836, 0.4266], ["Si", 0.2742, 0.767, 0.4216], ["Si", 0.4767, 0.9924, 0.4246], ["Si", 0.7722, 0.2653, 0.4281], ["Si", 0.4886, 0.4621, 0.4238], ["Si", 0.7651, 0.7736, 0.4297], ["Si", 0.1261, 0.3761, 0.3867], ["Si", 0.3652, 0.1238, 0.3816], ["Si", 0.1226, 0.872, 0.3843], ["Si", 0.386, 0.6205, 0.384], ["Si", 0.6307, 0.3635, 0.3818], ["Si", 0.8857, 0.1166, 0.3908], ["Si", 0.63, 0.8844, 0.386], ["Si", 0.8699, 0.628, 0.3863], ["Si", 0.0014, 0.247, 0.3439], ["Si", 0.2439, 0.9969, 0.3403], ["Si", 0.9976, 0.7464, 0.3418], ["Si", 0.2504, 0.5, 0.3423], ["Si", 0.4977, 0.2455, 0.3403], ["Si", 0.7554, 0.0059, 0.3429], ["Si", 0.5068, 0.7536, 0.3423], ["Si", 0.7502, 0.5011, 0.3416], ["Si", 0.125, 0.125, 0.2988], ["Si", 0.375, 0.375, 0.2988], ["Si", 0.125, 0.625, 0.2988], ["Si", 0.375, 0.875, 0.2988], ["Si", 0.625, 0.125, 0.2988], ["Si", 0.875, 0.375, 0.2988], ["Si", 0.625, 0.625, 0.2988], ["Si", 0.875, 0.875, 0.2988], ["Si", 0.0, 0.0, 0.2561], ["Si", 0.25, 0.25, 0.2561], ["Si", 0.0, 0.5, 0.2561], ["Si", 0.25, 0.75, 0.2561], ["Si", 0.5, 0.0, 0.2561], ["Si", 0.75, 0.25, 0.2561], ["Si", 0.5, 0.5, 0.2561], ["Si", 0.75, 0.75, 0.2561], ["Si", 0.125, 0.375, 0.2135], ["Si", 0.375, 0.125, 0.2135], ["Si", 0.125, 0.875, 0.2135], ["Si", 0.375, 0.625, 0.2135], ["Si", 0.625, 0.375, 0.2135], ["Si", 0.875, 0.125, 0.2135], ["Si", 0.625, 0.875, 0.2135], ["Si", 0.875, 0.625, 0.2135], ["Si", 0.0, 0.25, 0.1708], ["Si", 0.25, 0.0, 0.1708], ["Si", 0.0, 0.75, 0.1708], ["Si", 0.25, 0.5, 0.1708], ["Si", 0.5, 0.25, 0.1708], ["Si", 0.75, 0.0, 0.1708], ["Si", 0.5, 0.75, 0.1708], ["Si", 0.75, 0.5, 0.1708], ["Si", 0.125, 0.125, 0.1281], ["Si", 0.375, 0.375, 0.1281], ["Si", 0.125, 0.625, 0.1281], ["Si", 0.375, 0.875, 0.1281], ["Si", 0.625, 0.125, 0.1281], ["Si", 0.875, 0.375, 0.1281], ["Si", 0.625, 0.625, 0.1281], ["Si", 0.875, 0.875, 0.1281], ["Si", 0.0057, 0.9954, 0.087], ["Si", 0.2489, 0.2532, 0.0844], ["Si", 0.9994, 0.4993, 0.0843], ["Si", 0.2492, 0.7502, 0.0847], ["Si", 0.497, 0.0046, 0.0841], ["Si", 0.7468, 0.2534, 0.0842], ["Si", 0.5024, 0.4969, 0.0842], ["Si", 0.7455, 0.7543, 0.0866], ["Si", 0.1248, 0.3769, 0.0396], ["Si", 0.3774, 0.1349, 0.0398], ["Si", 0.1324, 0.8801, 0.0406], ["Si", 0.3694, 0.6196, 0.0432], ["Si", 0.629, 0.3794, 0.037], ["Si", 0.8753, 0.1176, 0.0481], ["Si", 0.6252, 0.8814, 0.0423], ["Si", 0.867, 0.6269, 0.0449], ["Si", 0.0078, 0.2222, 0.005], ["Si", 0.2309, 0.0362, 0.997], ["Si", 0.9781, 0.7675, 0.006], ["Si", 0.2716, 0.4816, 0.9951], ["Si", 0.4836, 0.2761, 0.994], ["Si", 0.7799, 0.9832, 0.0011], ["Si", 0.5058, 0.7391, 0.005], ["Si", 0.7251, 0.54, 0.9961], ["O", 0.0151, 0.1103, 0.83], ["La", 0.0542, 0.3119, 0.6695], ["O", 0.4184, 0.5532, 0.6292], ["O", 0.235, 0.7123, 0.4664], ["O", 0.0151, 0.5245, 0.474], ["O", 0.3895, 0.1875, 0.5489], ["O", 0.9821, 0.2695, 0.5436], ["O", 0.7409, 0.0486, 0.9581], ["O", 0.5545, 0.7274, 0.8304], ["O", 0.6635, 0.8378, 0.9054], ["O", 0.5799, 0.0436, 0.6265], ["O", 0.2861, 0.0034, 0.9505], ["La", 0.8256, 0.152, 0.7895], ["La", 0.2089, 0.7928, 0.9279], ["La", 0.5368, 0.6617, 0.9051], ["O", 0.4175, 0.529, 0.7265], ["O", 0.9276, 0.266, 0.9652], ["O", 0.6077, 0.6363, 0.9862], ["Hf", 0.1295, 0.749, 0.6552], ["La", 0.8277, 0.7459, 0.7378], ["O", 0.3366, 0.6915, 0.8867], ["La", 0.2023, 0.3145, 0.5551], ["O", 0.1976, 0.369, 0.721], ["La", 0.1919, 0.5829, 0.7494], ["O", 0.7483, 0.1151, 0.862], ["O", 0.2586, 0.5385, 0.5486], ["La", 0.5703, 0.0454, 0.708], ["La", 0.922, 0.5076, 0.8186], ["Hf", 0.5823, 0.5089, 0.6034], ["O", 0.8789, 0.8639, 0.4451], ["La", 0.4879, 0.694, 0.4897], ["O", 0.3857, 0.3557, 0.4371], ["La", 0.5303, 0.5315, 0.7956], ["O", 0.679, 0.589, 0.741], ["O", 0.9759, 0.9182, 0.8973], ["O", 0.85, 0.3974, 0.6565], ["O", 0.0252, 0.7015, 0.9632], ["O", 0.8429, 0.7565, 0.8345], ["O", 0.119, 0.4459, 0.8084], ["La", 0.484, 0.7017, 0.6935], ["O", 0.8839, 0.944, 0.7622], ["O", 0.938, 0.1478, 0.6257], ["O", 0.3296, 0.5979, 0.8067], ["O", 0.4484, 0.873, 0.7374], ["Hf", 0.6489, 0.8714, 0.6207], ["O", 0.7994, 0.9298, 0.5926], ["O", 0.0824, 0.5625, 0.6592], ["O", 0.2352, 0.2146, 0.4749], ["O", 0.3804, 0.3822, 0.9835], ["O", 0.0564, 0.9889, 0.4802], ["La", 0.2485, 0.1247, 0.8763], ["La", 0.7304, 0.2212, 0.6236], ["O", 0.5424, 0.4879, 0.4706], ["La", 0.3869, 0.3526, 0.6834], ["O", 0.5404, 0.4834, 0.8712], ["O", 0.3627, 0.8127, 0.536], ["La", 0.2521, 0.4809, 0.8648], ["La", 0.0262, 0.8873, 0.8206], ["O", 0.7812, 0.5237, 0.9491], ["O", 0.9425, 0.5604, 0.5598], ["O", 0.8666, 0.3633, 0.8782], ["La", 0.0024, 0.4484, 0.9327], ["La", 0.9275, 0.1316, 0.9013], ["O", 0.8718, 0.3783, 0.4379], ["La", 0.9646, 0.0594, 0.5591], ["La", 0.3309, 0.0544, 0.6166], ["O", 0.1113, 0.124, 0.9865], ["La", 0.6752, 0.9035, 0.8339], ["La", 0.3546, 0.8205, 0.8204], ["O", 0.4905, 0.0619, 0.4697], ["La", 0.8924, 0.5887, 0.6295], ["La", 0.5226, 0.2672, 0.503], ["O", 0.2313, 0.2712, 0.6239], ["O", 0.1235, 0.2843, 0.899], ["La", 0.8684, 0.7501, 0.9088], ["O", 0.2198, 0.5329, 0.9511], ["O", 0.3391, 0.2936, 0.8425], ["O", 0.9499, 0.7758, 0.673], ["O", 0.4599, 0.8115, 0.6205], ["O", 0.6662, 0.3775, 0.5636], ["O", 0.6852, 0.863, 0.6805], ["La", 0.8528, 0.4131, 0.5189], ["O", 0.5117, 0.6079, 0.5542], ["O", 0.3792, 0.8752, 0.4374], ["La", 0.4806, 0.1847, 0.8012], ["O", 0.5912, 0.3742, 0.6491], ["O", 0.2846, 0.0862, 0.7887], ["O", 0.5309, 0.2213, 0.9496], ["O", 0.9001, 0.3354, 0.7638], ["O", 0.9776, 0.6296, 0.7617], ["O", 0.7233, 0.2381, 0.4756], ["La", 0.2485, 0.9617, 0.7256], ["La", 0.7188, 0.3754, 0.7209], ["O", 0.3692, 0.1038, 0.683], ["O", 0.146, 0.9392, 0.6578], ["O", 0.4728, 0.0206, 0.8652], ["O", 0.4425, 0.7975, 0.963], ["O", 0.676, 0.6519, 0.6246], ["O", 0.0621, 0.1349, 0.7185], ["O", 0.2629, 0.7365, 0.6952], ["O", 0.5253, 0.2655, 0.7326], ["O", 0.1805, 0.7396, 0.5951], ["O", 0.182, 0.8144, 0.7779], ["Hf", 0.3595, 0.6846, 0.5845], ["O", 0.1701, 0.06, 0.5616], ["La", 0.6668, 0.3215, 0.8846], ["La", 0.9322, 0.0052, 0.6818], ["La", 0.5377, 0.9993, 0.9339], ["O", 0.6336, 0.0466, 0.78], ["O", 0.8736, 0.8678, 0.9884], ["O", 0.6535, 0.3345, 0.8085], ["La", 0.1328, 0.2473, 0.7787], ["La", 0.2783, 0.0071, 0.5031], ["O", 0.6897, 0.7259, 0.4697], ["La", 0.1081, 0.6582, 0.5245], ["O", 0.2101, 0.9079, 0.866], ["O", 0.0293, 0.5936, 0.8799], ["O", 0.7579, 0.1599, 0.6949]]}, "definitions": "The barrier for holes is the channel's valence edge less the insulator's, and that for electrons is the insulator's conduction edge less the channel's. By our own rule, the glass's valence edge passes over one filled level for every 20 anions, which in oxides usually puts it 0.2 to 0.7 eV under the highest, and with nitrogen can put it further. Its conduction edge passes over up to as many empty levels that are spread over fewer than ten atoms.", "run_times": ["r²SCAN and HSE06 on the channel's crystal in our DFT code (8 atoms): 26 s on 16 vCPUs (Intel Xeon).", "melt, quench and vibrations of the glass with PET-MAD, 6 runs (92 atoms): 702 to 2,034 s each on 4 vCPUs (AMD EPYC, Intel Xeon).", "r²SCAN relaxation of the glass in our DFT code, 6 runs (92 atoms): 170 to 773 s each on 16 vCPUs (AMD EPYC, Intel Xeon).", "levels of the glass in our DFT code, once with HSE06 and twice with dielectric-dependent PBE0, 6 runs (92 atoms): 469 to 843 s each on 16 vCPUs (AMD EPYC, Intel Xeon).", "melt and quench of the insulator on the channel with PET-MAD, 10 runs (206 atoms): 466 to 1,811 s each on 16 vCPUs (AMD EPYC, Intel Xeon).", "r²SCAN relaxation of the stack in our DFT code, 10 runs (206 atoms): 131 to 297 s each on 16 vCPUs (AMD EPYC, Intel Xeon)."]}